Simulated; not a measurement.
{"formula": "La4TiO4Se4", "space_group": "C2/m", "property": "refractive index and optical absorption", "method": {"name": "r²SCAN by independent particles, moved to HSE06's gap, without excitons, local fields, phonons or spin–orbit coupling", "program": "dft", "known_error": "In our tests on 54 crystals with direct gaps over 1.2 eV, it missed the refractive index measured below the gap by 3% on average, while Abbe numbers were about a quarter too high, and absorption near the edge was often only half the measured."}, "notes": ["r²SCAN misplaces the f levels of La, so the transitions from or to them are unreliable.", "The onsets share the error of HSE06's gap. In our tests on 150 semiconductors to which it gave 1 to 4 eV, HSE06 missed the measured gap by 0.3 eV on average, and was up to about 1 eV too narrow in ionic ones."], "caution": "Some of these results are doubtful; see the notes after them.", "structure": {"cell": {"a": 16.536, "b": 3.924, "c": 10.017, "beta": 117.81}, "sites": [["La", "4i", 0.2245, 0, 0.3222], ["La", "4i", 0.4762, 0, 0.6724], ["Ti", "2a", 0, 0, 0], ["O", "4i", 0.0497, 0, 0.2126], ["O", "4i", 0.3176, 0, 0.5914], ["Se", "4i", 0.1154, 0, 0.6292], ["Se", "4i", 0.3854, 0, 0.9823]], "relaxed_in": "r²SCAN", "starting_structure": "a calculated one, made by putting other elements into a structure from the Materials Project or the Crystallography Open Database and relaxing it with the learned potential PET-OMat"}, "values": {"refractive_index_at_long_wavelengths": 2.51, "electronic_permittivity": 6.34, "refractive_index_at_589_nm": 2.95, "refractive_index_at_589_nm_by_polarisation": {"along c": 2.46, "perpendicular to the bc plane": 2.55, "along b": 3.82}, "birefringence_at_long_wavelengths": 0.387, "birefringence_at_589_nm": 1.356, "abbe_number": null, "onset_of_direct_absorption_at_1_per_μm_eV": 1.55, "onset_above_band_gap_eV": 0.07, "onset_of_direct_absorption_at_10_per_μm_eV": 2.16, "direct_absorption_at_589_nm_per_μm": 5.0, "efficiency_of_an_ideal_solar_cell_0.5_μm_thick_by_direct_absorption_percent": 29.1}, "ground_state": {"method": "r²SCAN", "program": "dft", "energy_above_hull_meV_per_atom": 17, "magnetic_order": "none"}, "notes_on_the_results": {"notes": ["Every transition is moved up by 0.66 eV, which makes the least direct gap 1.51 eV, as in HSE06. The band gap in HSE06 is 1.48 eV, and without phonons nothing is absorbed between the two.", "The transition across r²SCAN's least direct gap, at Γ, is weak: its Kane energy 2|p|²/m is 0.17 eV, as a mean over polarisations. The first transition at that point whose mean Kane energy is 1 eV or more lies 0.73 eV higher.", "Some polarisation reaches 1 per μm at 1.51 eV, and at 2.74 eV all of them do, a spread of 1.23 eV. The first polarisation lies nearly perpendicular to the bc plane and the last at 3° from c, 78° apart.", "Up to 9 eV, the mean ε₂, smoothed, has peaks of 3.0 at 2.2 eV, 5.3 at 3.8 eV, 5.1 at 4.7 eV and 7.1 at 6.6 eV.", "Light of 589 nm lies above the direct gap, so the index there is the real part of a complex one, which we haven't tested and which can change fast with the wavelength. The mean index doesn't rise from 656 nm to 486, where it is 2.74 and 2.47, so it has no Abbe number.", "The mean indices, the absorption, its onsets and the efficiency are from n and k averaged over the three principal polarisations, whose permittivities are the eigenvalues of the complex tensor. The electronic permittivity is the mean of those eigenvalues in the static limit, and so needn't be the mean index squared. At 589 nm the three polarisations have indices of 2.46, 2.55 and 3.82, and coefficients 4πk/λ of 0.58, 4.8 and 9.5 per μm. The onsets that are given for single polarisations are for linear ones, which needn't be these. Where the polarisations differ much, a real film or powder can be far from their mean, depending on its grains' size and orientation.", "Sunlight (AM1.5G) offers 29.8 mA/cm² above the band gap of 1.48 eV, of which a film 500 nm thick on a mirror, with no reflection at its front, absorbs 26.9. With only the radiative loss of a perfect absorber with that gap, a film's efficiency would be 29.1%.", "Spin–orbit coupling, which is left out, narrows the band gap by 0.05 eV, and may move the onsets by as much.", "The remaining notes are on the crystal's structure and ground state.", "At its size, the gap in r²SCAN is typically 20 to 40% too narrow, by our tests, and can be under half the real one."]}, "run_times": {"this_property": ["HSE06 single point with band energies (13 atoms, 81 k-points, bands at 6 k-points): 78 s on 16 vCPUs (Intel Xeon).", "r²SCAN single point with independent-particle optics, 2 runs (13 atoms, 120 k-points): 41 s (1 k-point for the optics, 73 empty bands) and 12 min (108 empty bands) on 4 vCPUs (AMD EPYC).", "Together these used 72 vCPU-minutes."]}}